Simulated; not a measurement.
{"formula": "PtBi", "space_group": "P6_3/mmc", "property": "electron–phonon coupling and superconductivity", "method": {"name": "Harmonic phonons and their coupling to the electrons by linear response in r²SCAN, without spin–orbit coupling, and then the isotropic Eliashberg equations, with an assumed μ* of 0.13, the conventional value (arXiv:cond-mat/9604124), which we take at the phonons' root mean square energy", "program": "dft", "known_error": "In our tests on 39 superconductors it gave 0.3 to 5.5 times the measured transition temperature, and typically 1.3 times, on 20 its λ was typically 1.5 times the value inferred from experiment, and a few metals that hardly superconduct, or don't, got transitions of up to 12 K."}, "notes": ["The mesh of phonons stands for a supercell 11 Å wide. The electrons' smearing of 0.4 eV, with which the phonons were calculated, can hide a weak charge-density wave. For the sums over the Fermi surface, the phonons and their coupling were interpolated onto a much denser mesh.", "Spin–orbit coupling is left out, which may matter with Pt and Bi.", "Our own script gets the gap at 0 K, which is Δ and not 2Δ, from the isotropic transition by Mitrović's fit, the coherence length from that gap, and the penetration depth from λ and the plasma energy, as means over directions for a crystal without defects."], "caution": "Some of these results are doubtful; see the notes after them.", "values": {"electron_phonon_coupling_lambda": 0.52, "lambda_by_the_element_that_moves": {"Pt": 0.28, "Bi": 0.24}, "three_lowest_branches_share_of_lambda_percent": 47, "most_strongly_coupled_share_of_the_zone_that_gives_half_of_lambda_percent": 46, "superconducting_temperature_K": 0.74, "superconducting_temperature_at_other_mu_star_K": {"0.10": 1.2, "0.16": 0.4}, "superconducting_temperature_anisotropic_K": 0.84, "superconducting_temperature_by_mcmillans_formula_K": 0.84, "superconducting_temperature_by_allen_and_dynes_formula_K": 0.85, "superconducting_gap_meV": 0.11, "london_penetration_depth_nm": 34, "coherence_length_nm": 1200, "sommerfeld_coefficient_with_phonon_enhancement_mJ_per_K2_per_mol_of_formula_units": 3.1, "states_of_both_spins_at_fermi_level_per_eV_per_atom": 0.44, "plasma_energy_eV": 7.2, "root_mean_square_fermi_speed_1e6_m_per_s": 1.02, "coupling_weighted_logarithmic_mean_phonon_energy_meV": 7.8, "coupling_weighted_root_mean_square_phonon_energy_meV": 9.2, "lambda_times_mean_square_phonon_energy_meV2": 44, "phonon_energy_below_which_half_of_lambda_lies_meV": 7.5, "highest_phonon_energy_meV": 21}, "measured": ["The measured electron–phonon coupling is 0.526, by McMillan's formula from the critical temperature, on a single crystal (Sharma et al., arXiv:2511.15944, 2025).", "The coupling isn't measured directly. It is fitted to a tunnelling spectrum, or worked out from the critical temperature with an assumed Coulomb repulsion.", "Measured: electron–phonon coupling constant 0.5264 (single crystal, by McMillan's formula, McMillan relation from measured Tc and calorimetric Debye temperature).", "Measured: superconducting temperature 1.21 K (B8_1)."], "structure": {"cell": {"a": 4.381, "c": 5.539}, "sites": [["Pt", "2a", 0, 0, 0], ["Bi", "2c", "1/3", "2/3", 0.25]], "relaxed_in": "r²SCAN", "starting_structure": "a measured one from the Crystallography Open Database"}, "ground_state": {"method": "r²SCAN", "program": "dft", "energy_above_hull_meV_per_atom": 0, "magnetic_order": "none"}, "notes_on_the_results": {"notes": ["The anisotropic transition temperature is from equations that let the gap vary over the Fermi surface, and follow the density of states away from the Fermi level. At a quarter of that temperature, the middle 90% of the states at the Fermi level have gaps of 0.098 to 0.168 meV, a spread of 58% of their mean. With a transition under 1 K, that spread is unsure, and isn't among the values.", "With an eighth of the points on the mesh for the Fermi surface, λ comes out within 1%, and the transition within 0.1 K. The full mesh's density of states is within 3% of the converged one. The phonons' own mesh wasn't refined. At q = (0.5, 0, 0) and q = (0.5, 0, 0.5) in the reciprocal axes of the cell that is given, where a distortion would double the primitive cell, the phonons are merely interpolated, so an instability there could be missed.", "The remaining notes are on the crystal's structure and ground state.", "Learned potentials relaxed some other structures of this formula and put them higher, and DFT didn't calculate them, so one may still be lower."]}, "run_times": {"this_property": ["r²SCAN single point (4 atoms, 108 k-points): 5 s on 4 vCPUs (AMD EPYC).", "r²SCAN relaxation (4 atoms, 567 k-points, 3 steps): 8 s on 4 vCPUs (AMD EPYC).", "r²SCAN relaxation (4 atoms, 2,700 k-points, 3 steps): 5 s on 16 vCPUs (AMD EPYC).", "r²SCAN DFPT electron–phonon coupling with its ground state, Boltzmann resistivity and Eliashberg equations (4 atoms, 486 k-points, 18-point q-mesh, 9,216-point fine k- and q-mesh): 13 min on 16 vCPUs (AMD EPYC).", "Together these used 3.5 vCPU-hours."]}}